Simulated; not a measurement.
{"formula": "C2H2Cu3I2N3", "space_group": "P2/c", "property": "spin–orbit splittings at the band edges", "method": {"name": "r²SCAN with spin–orbit coupling", "program": "dft", "known_error": "In our tests on 11 semiconductors with no atom heavier than tellurium, r²SCAN's split-off energies were typically 5% under the measured ones (in Carrier and Wei, arXiv:cond-mat/0403409), while its gaps are usually too narrow, and its spin splittings have had only one test against measurement (Sakano et al., arXiv:1205.3005)."}, "notes": ["The bands, and so the gap, were made self-consistent with spin–orbit coupling, with no atom moved.", "The crystal has an inversion, which with time reversal keeps every level twofold, so no band's spins are split.", "Coordinates of k are in the reciprocal axes of the conventional cell.", "The remaining notes are on the crystal's structure and ground state.", "r²SCAN binds monovalent Cu in halides too weakly against divalent Cu and the metal, by 0.3 to 0.5 eV for each Cu atom in our tests against measurement. So it makes the real CuCl, CuBr and CuI unstable, and halides with less Cu too stable.", "r²SCAN+rVV10 puts Cu's and Ag's filled d levels too high, so such a compound's gap is typically 0.6 to 1.1 eV too narrow, and can close."], "values": {"r²SCAN_gap_without_the_coupling_eV": 2.6, "r²SCAN_gap_with_the_coupling_eV": 2.52, "valence_top_at": "near k = (0.42, 0, −0.08)", "conduction_bottom_at": "zone-boundary point k = (0.5, 0.5, −0.5)", "valence_spin_splitting_meV": 0, "valence_spin_splitting_coefficient_α_eV_Å": 0, "conduction_spin_splitting_meV": 0, "conduction_spin_splitting_coefficient_α_eV_Å": 0}, "structure": {"cell": {"a": 9.531, "b": 4.024, "c": 21.375, "beta": 106.56}, "sites": [["Cu", "2a", 0, 0, 0], ["Cu", "2e", 0, 0.4791, 0.25], ["Cu", "4g", 0.3646, 0.3489, 0.3289], ["Cu", "4g", 0.4605, 0.1555, 0.663], ["C", "4g", 0.0156, 0.3242, 0.1204], ["C", "4g", 0.2038, 0.1854, 0.4274], ["N", "4g", 0.0632, 0.405, 0.3399], ["N", "4g", 0.0676, 0.184, 0.4351], ["N", "4g", 0.2051, 0.3166, 0.371], ["H", "4g", 0.1319, 0.3646, 0.1312], ["H", "4g", 0.3003, 0.0914, 0.4627], ["I", "4g", 0.2883, 0.1591, 0.7438], ["I", "4g", 0.386, 0.3416, 0.0819]], "relaxed_in": "r²SCAN+rVV10", "starting_structure": "a measured one from the Crystallography Open Database"}, "ground_state": {"method": "r²SCAN+rVV10", "program": "dft", "energy_above_hull_meV_per_atom": 155, "magnetic_order": "none"}, "notes_on_the_results": {"notes": ["Without the coupling, neither edge is a threefold level that lies clear of the other bands, so no split-off energy is given."]}, "run_times": {"this_property": ["r²SCAN single point (48 atoms, 12 k-points): 38 s on 4 vCPUs (Intel Xeon).", "r²SCAN single point (48 atoms, 60 k-points): 13 s on 16 vCPUs (AMD EPYC).", "r²SCAN single point with band energies, 2 runs (48 atoms, 12 k-points): 15 s (bands at 27 k-points) and 71 s (bands at 50 k-points) on 16 vCPUs.", "r²SCAN+SOC single point with band energies (48 atoms, 12 k-points, with a search for the band edges over many further k-points): 2.3 min on 16 vCPUs (Intel Xeon).", "Together these used 66 vCPU-minutes."]}}